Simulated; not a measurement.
{"fragment": "cyclo[C(O)CCHCHCHCH]", "formula": "C6H4O", "face": "Ir(100)", "about": "Part of a network of reactions for the thermal atomic layer deposition of Ir on itself. The slab was cut from the crystal at rev-vdW-DF2's lattice (a = 3.859 Å), and is 7.7 Å thick, with its lowest 60% of atoms held. In rev-vdW-DF2 its surface energy is 22% above that of the lowest face that was tried, (111). In rev-vdW-DF2's tests of this slab with Cl, CO and an adatom, a finer k-mesh than the energies' moved an energy of adsorption by up to 0.009 eV (0.5%), a wider cell (where the site was the same) by 0.02 eV (0.9%), and more held layers by 0.06 eV (3.3%), where the percentages are of those energies' mean size. This face is as it was cut. A real clean Ir(100) takes on a denser, nearly hexagonal top layer, which many adsorbates undo, and which wasn't calculated.", "method": "Plane-wave PAW DFT. rev-vdW-DF2 made the structures and vibrations, from starts that learned potentials proposed, and r²SCAN+rVV10, optB88-vdW and RPBE are single points on those structures. optB88-vdW is close kin to rev-vdW-DF2, so their agreement shows little, and RPBE has no dispersion, so it binds large fragments too weakly. A star marks what is adsorbed. Each fragment is alone in its cell on a clean face, where a film that grows is crowded and rough. Energies are electronic, with no zero-point energy unless they say so. The slab is Ir80, with its lowest 48 atoms held, in a cell of 1.19 nm² by 27.5 Å, with a dipole correction. Its k-mesh is 2×2 shifted for structures and 3×3 shifted for energies, which are extrapolated from a Gaussian smearing of 0.2 eV. Each energy had a search for lower electronic states. rev-vdW-DF2's also tested for a magnet, and the other methods have spin only where it found one. Free molecules and solids were relaxed in rev-vdW-DF2 too, in cells and meshes of their own, and each method has one cutoff for them and the slab. Atoms count as bonded within 1.22 times the sum of their covalent radii plus 0.1 Å, and hollows of different stacking aren't told apart. Wavenumbers are with the slab held still, so by the reduced mass the stretch of a bond to one of its atoms is too low, by up to about half where that atom is much the lighter.", "search": "The learned potential PET-MAD relaxed 112 starts, which were made by docking it at random sites. It then tried 96 changes to the lowest. Another learned potential relaxed 144 more starts. DFT relaxed 5 of the proposed structures.", "known_errors": ["Against 9 binding energies of H, O and small molecules on Ru, Rh and Ir, derived from measurements, the mean absolute error was 0.33 eV (29% of the mean size) in rev-vdW-DF2, 0.49 (43%) in r²SCAN+rVV10, 0.33 (29%) in optB88-vdW and 0.29 (25%) in RPBE. In rev-vdW-DF2, all of them were too strong. RPBE's error is mostly that of NH₃ and two alkanes, which it binds too weakly or not at all. In rev-vdW-DF2, 7 differences between them of over 0.2 eV (0.61 on average) were 25% off, and 100% had the right sign. So rev-vdW-DF2 missed our pass mark (0.2 eV and 25%, with differences under 50% off and 85% right in sign). Trends between faces are barely tested. No measured case had a halogen, a precursor or a large ligand, or was on Mo or a compound.", "A random 75 early fragments were searched again, about three times as hard and from another seed. In rev-vdW-DF2 that found a state over 0.1 eV lower (3% of a mean formation energy) in 6 of them, by at most 0.8 eV. The larger ones among them had had about 50 to 65 starts on PET-MAD, where later ones have 112."], "first_starts_that_became_something_else_on_PET-MAD": {"cyclo[C(O)CCHCCHCH]* + H*": 3, "cyclo[C(O)CCCHCHCH]* + H*": 3, "cyclo[C(O)CCHCHCCH]* + H*": 2, "cyclo[C(O)CCHCHCHC]* + H*": 1}, "formation_energy_eV": {"reaction": "H2O(g) + 6 CH4(g) → cyclo[C(O)CCHCHCHCH]* + 11 H2(g)", "rev-vdW-DF2": 5.65, "r²SCAN+rVV10": 6.22, "optB88-vdW": 5.76, "RPBE": 8.14, "range": "2.49 eV, 39% of their mean size (0.57 eV without RPBE)", "signs": "agree"}, "in_rev-vdW-DF2": {"bonded": "O to 1 Ir; C to 1 Ir (×5); C to 2 Ir", "bonds_to_the_slab_Å": {"O1–Ir(s)": [2.05], "C2–Ir(s)": [2.36], "C3–Ir(s)": [2.02, 2.26], "C4–Ir(s)": [2.1], "C6–Ir(s)": [2.23], "C8–Ir(s)": [2.31], "C10–Ir(s)": [2.15]}, "own_bonds_Å": {"O1–C2": 1.31, "C2–C3": 1.5, "C3–C4": 1.45, "C4–C6": 1.45, "C6–C8": 1.47, "C2–C10": 1.45, "C8–C10": 1.43}, "bader_charge_e": -0.55, "bader_charges_e": {"O1": -0.99, "C2": 0.63, "C3": -0.2, "C4": -0.08, "C6": -0.08, "C8": -0.07, "C10": -0.09}, "work_function_eV": {"clean": 5.81, "with_it": 5.0}, "d_band_centre_of_the_bonded_atoms_when_clean_eV": -2.02, "largest_move_of_a_slab_atom_Å": 0.23, "wavenumbers_cm-1": "119 154 178 286 332 379 405 471 489 509 536 570 643 751 807 820 855 876 892 949 1023 1099 1114 1212 1255 1291 1335 1361 1397 3052 3066 3077 3081", "poses_and_their_eV_above_it_on_the_structures_mesh": [["O to 1 Ir; C to 1 Ir (×5); C to 2 Ir", 0.0], ["O to 1 Ir; C to 2 Ir (×2); C to 1 Ir (×2)", 0.02], ["O to 1 Ir; C to 1 Ir (×5); C to 2 Ir", 0.17], ["O to 2 Ir; C to 2 Ir", 0.26]], "structure_Å": "O1 0.00 0.00 2.12; C2 1.16 0.60 1.95; C3 1.19 2.06 1.62; C4 2.29 2.81 2.20; H5 2.17 3.83 2.59; C6 3.56 2.11 2.22; H7 4.44 2.64 2.59; C8 3.60 0.64 2.21; H9 4.52 0.17 2.57; C10 2.38 -0.11 2.28; H11 2.32 -1.08 2.77; Ir(s) -0.05 -0.19 0.08; Ir(s) -0.02 2.65 0.11; Ir(s) 2.84 2.65 0.18; Ir(s) 2.86 -0.21 0.19"}, "run_times": ["a search for a fragment's poses with the learned potential PET-MAD (91 atoms): 891 s on 16 vCPUs (Intel Xeon).", "relaxations with a learned potential, and not DFT (91 atoms): 27 s on one shared H100.", "rev-vdW-DF2 relaxation of a slab, 6 runs (80 to 91 atoms): 58 to 470 s each on 16 vCPUs (AMD EPYC, Intel Xeon).", "rev-vdW-DF2 single point on a slab, with a search for lower electronic states, 4 runs (80 to 91 atoms): 70 to 1,778 s each on 16 vCPUs (AMD EPYC, Intel Xeon).", "r²SCAN+rVV10 single point on a slab, with a search for lower electronic states, 2 runs (80 to 91 atoms): 261 to 281 s each on 16 vCPUs (AMD EPYC).", "optB88-vdW single point on a slab, with a search for lower electronic states, 2 runs (80 to 91 atoms): 65 to 112 s each on 16 vCPUs (AMD EPYC, Intel Xeon).", "RPBE single point on a slab, with a search for lower electronic states, 2 runs (80 to 91 atoms): 49 to 211 s each on 16 vCPUs (AMD EPYC, Intel Xeon).", "rev-vdW-DF2 force constants of an adsorbate by finite differences in the DFT code, 2 runs (91 atoms): 1,005 to 3,734 s each on 16 vCPUs (AMD EPYC, Intel Xeon)."]}